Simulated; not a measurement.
{"formula": "RbNaCa2Nb4O13", "space_group": "P4/mmm", "property": "band gap", "method": {"name": "HSE06, without phonons or spin–orbit coupling, but for the values that name the coupling", "program": "dft", "known_error": "In our tests on 25 oxides of early transition metals to which it gave 2 to 4 eV, HSE06 missed the measured gap, mostly an edge of absorption, by 0.4 eV on average, and was usually too wide."}, "structure": {"cell": {"a": 3.921, "c": 18.962}, "sites": [["Rb", "1a", 0, 0, 0], ["Na", "1b", 0, 0, 0.5], ["Ca", "2g", 0, 0, 0.2787], ["Nb", "2h", 0.5, 0.5, 0.1728], ["Nb", "2h", 0.5, 0.5, 0.3945], ["O", "1d", 0.5, 0.5, 0.5], ["O", "2h", 0.5, 0.5, 0.0796], ["O", "2h", 0.5, 0.5, 0.2933], ["O", "4i", 0, 0.5, 0.1953], ["O", "4i", 0, 0.5, 0.3937]], "relaxed_in": "r²SCAN", "starting_structure": "a calculated one from the Materials Project"}, "values": {"band_gap_eV": 3.01, "gap_type": "indirect", "valence_top_at": "M", "conduction_bottom_at": "Γ", "least_direct_gap_eV": 3.65, "least_direct_gap_at": "Γ", "band_gap_with_spin_orbit_eV": 3.01}, "ground_state": {"method": "r²SCAN", "program": "dft", "energy_above_hull_meV_per_atom": 41, "band_gap_eV": 2.09, "magnetic_order": "none"}, "notes_on_the_results": {"notes": ["Spin–orbit coupling doesn't change the gap in r²SCAN on this structure, and so is taken not to change HSE06's."]}, "run_times": {"this_property": ["HSE06 single point with band energies (21 atoms, 36 k-points, bands at 4 k-points): 20 s on 16 vCPUs (Intel Xeon).", "r²SCAN+SOC single point with band energies (21 atoms, 32 k-points, with a search for the band edges over many further k-points): 18 s on 16 vCPUs (Intel Xeon).", "Together these used 10 vCPU-minutes.", "Of these, the runs added for a study of the band edges with spin–orbit coupling (methods run: r²SCAN+SOC) used 4.8 vCPU-minutes.", "A calculation may also rest on runs that weren't added for it."]}}